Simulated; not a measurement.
{"formula": "MgGe2Br6", "space_group": "C2/m", "property": "spin–orbit splittings at the band edges", "method": {"name": "r²SCAN with spin–orbit coupling", "program": "dft", "known_error": "In our tests on 11 semiconductors with no atom heavier than tellurium, r²SCAN's split-off energies were typically 5% under the measured ones (in Carrier and Wei, arXiv:cond-mat/0403409), while its gaps are usually too narrow, and its spin splittings have had only one test against measurement (Sakano et al., arXiv:1205.3005)."}, "notes": ["The bands, and so the gap, were made self-consistent with spin–orbit coupling, with no atom moved.", "The crystal has an inversion, which with time reversal keeps every level twofold, so no band's spins are split.", "Coordinates of k are in the reciprocal axes of the conventional cell.", "The remaining notes are on the crystal's structure and ground state.", "The gap of a halide in r²SCAN+rVV10 is typically 25 to 35% too narrow, by our tests."], "values": {"r²SCAN_gap_without_the_coupling_eV": 2.81, "r²SCAN_gap_with_the_coupling_eV": 2.78, "valence_top_at": "near k = (0.65, 0.09, 0.35)", "conduction_bottom_at": "zone-boundary point k = (1, 0, −0.5)", "valence_spin_splitting_meV": 0, "valence_spin_splitting_coefficient_α_eV_Å": 0, "conduction_spin_splitting_meV": 0, "conduction_spin_splitting_coefficient_α_eV_Å": 0}, "structure": {"cell": {"a": 16.998, "b": 3.933, "c": 7.829, "beta": 101.75}, "sites": [["Mg", "2a", 0, 0, 0], ["Ge", "4i", 0.3347, 0, 0.6704], ["Br", "4i", 0.1594, 0, 0.0684], ["Br", "4i", 0.1603, 0, 0.5779], ["Br", "4i", 0.4991, 0, 0.7623]], "relaxed_in": "r²SCAN+rVV10", "starting_structure": "a calculated one from the Alexandria database"}, "ground_state": {"method": "r²SCAN+rVV10", "program": "dft", "energy_above_hull_meV_per_atom": 14, "magnetic_order": "none"}, "notes_on_the_results": {"notes": ["Without the coupling, neither edge is a threefold level that lies clear of the other bands, so no split-off energy is given."]}, "run_times": {"this_property": ["r²SCAN single point, 2 runs (9 atoms): 3 s (36 k-points) and 6 s (160 k-points) on 4 vCPUs (AMD EPYC).", "r²SCAN single point with band energies, 3 runs (9 atoms, 36 k-points): from 4 s (bands at 11 k-points) to 18 s (bands at 89 k-points) on 4 vCPUs, summing to 34 s.", "r²SCAN+SOC single point with band energies (9 atoms, 36 k-points, with a search for the band edges over many further k-points): 7 s on 16 vCPUs (Intel Xeon).", "Together these used 4.7 vCPU-minutes."]}}